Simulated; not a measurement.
{"material": "P-3m1 Ni₂In₃(01-11) on P6/mmm YSi₂(10-10)", "family": "joints between two conductors", "design": {"substrate": "YSi2 P6/mmm", "film": "Ni2In3", "fit": 1}, "method": "One abrupt interface between two stoichiometric slabs in vacuum, at 0 K, with the film strained to the substrate. Indices are on the axes of each space group's standard setting. Each crystal was relaxed beforehand in r²SCAN+rVV10 in VASP. The learned potential PET-MAD ranked its faces and endings, and with D3 chose the arrangement, and but for magnetic metals and some other magnets set the film's thinning and inner displacements and each slab's far face, which DFT holds as they are. r²SCAN+rVV10 in our DFT code (PAW, 480 eV, dipole correction) relaxed up to 6 Å on each side of the interface, and the same atoms of each slab alone, for up to three pairs of endings. The values are those of the pair with the highest work of separation less the cost of its two cuts, which is the potential's less what the bare slabs gain in DFT.", "check_against_measurements": {"summary": "The works were compared with published values for 30 pairs. The 6 pairs of solid elements, whose values rest on estimated surface energies, were 0.27 J/m² off (root mean square), but the 24 of a metal on a carbide, nitride or boride, mostly measured as liquid drops and then raised by 28% (the median by which the solid metals' calculated surface energies exceed their liquids' measured surface tensions), were 1.3 J/m² too high on average, and their differences hardly beat predicting none (1.15 against 1.26 J/m²). The work functions of 41 faces, nearly all of elements, were 0.31 eV off, and 0.11 eV too low on average. Works between other compounds, and the distance, are unchecked. About a fifth of the library was added after this comparison: most of its magnets, ordered alloys and semimetals, every crystal of over 24 atoms, and those with Pr, Nd or a noble gas.", "properties": {"work of separation": {"bar": "missed, with an error in a change of 1.18 J/m², against a bar of 0.45 and 1.44 for predicting no change", "least_change_taken_as_resolved": "1.45 J/m²"}, "contact potential": {"bar": "missed, with an error in a change of 0.41 eV, against a bar of 0.30 and 0.82 for predicting no change", "least_change_taken_as_resolved": "0.45 eV"}}}, "warnings": ["Nothing tests how far the two crystals would react in time, or whether this interface could be grown. Other faces, endings or oxygen contents can give very different values."], "substrate": {"formula": "YSi2", "space_group": "P6/mmm", "lattice_lengths_A": [4.067, 4.067, 3.975], "face": "(10-10)", "cells_in_the_ending": 1, "outer_planes_before_relaxing": "Si, Y at 1.2 Å, Si at 2.3 Å", "on_the_relaxed_bare_face": "each element's outermost atom lies at a depth of 0.0 Å for Si and 1.1 Å for Y", "bare_work_function_eV": 4.57}, "film": {"formula": "Ni2In3", "space_group": "P-3m1", "lattice_lengths_A": [4.377, 4.377, 5.264], "face": "(01-11)", "cells_in_the_ending": 1, "outer_planes_before_relaxing": "In, Ni at 0.4 Å, In at 1.0 Å, Ni at 1.6 Å", "on_the_relaxed_bare_face": "each element's outermost atom lies at a depth of 0.0 Å for In and 0.5 Å for Ni", "note": "The lattice lengths are the unstrained crystal's, and the bare levels the strained film's.", "bare_work_function_eV": 4.27}, "fit": "3 cells of Ni₂In₃(01-11) on 5 of YSi₂(10-10), with [1-101] along [1-21-6], in 80.8 Å² and 120 atoms; the film is strained by −1.8% and −3.3% in the plane and +2.4% along its normal", "values": {"work_of_separation_J_per_m2": 1.9, "shortest_distance_across_A": 2.2, "contact_potential_eV": -0.31}, "standard_errors": {}, "definitions": {"work_of_separation_J_per_m2": "The energy to part the interface into two relaxed slabs, with the film still strained.", "shortest_distance_across_A": "The shortest distance between an atom of the substrate and one of the film.", "contact_potential_eV": "The film's work function less the substrate's, on the bare faces that join."}, "search": ["the learned potential PET-MAD, with D3's dispersion, relaxed 32 placings, and has a work of separation of 1.96 J/m² for this one", "YSi₂ ends, before relaxing and in one cell of its face, in Si, Y at 1.2 Å, Si at 2.3 Å", "Ni₂In₃ ends, before relaxing and in one cell of its face, in In, Ni at 0.4 Å, In at 1.0 Å, Ni at 1.6 Å"], "other_endings": [], "bonding": "shortest distance across 2.20 Å (Ni–Si, the film's atom first); contacts within 1.17 times their covalent radii and 0.7 Å of both atoms' shortest: Ni–Si 7.4 per nm² at 2.20–2.33 Å, In–Si 9.9 per nm² at 2.62–2.82 Å, In–Y 4.9 per nm² at 3.14–3.53 Å", "structure": {"cell_A": [[-7.951, 4.067, 0.0], [-3.975, -8.133, 0.0], [0.0, 0.0, 40.32]], "symbols": "Si Y Si Si Y Si Si Y Si Si Y Si Si Y Si Si Y Si Si Y Si Si Y Si Si Y Si Si Y Si Si Y Si Si Y Si Si Y Si Si Y Si Si Y Si Si Y Si Si Y Si Si Y Si Si Y Si Si Y Si In Ni In Ni In In Ni In Ni In In Ni In Ni In In Ni In Ni In In Ni In Ni In In Ni In Ni In In Ni In Ni In In Ni In Ni In In Ni In Ni In In Ni In Ni In In Ni In Ni In In Ni In Ni In", "substrate_atoms": 60, "positions_from_the_learned_potential_A": [[-5.96, -0.0, 7.36], [-7.95, -2.03, 8.44], [-5.96, -4.07, 9.64], [-5.96, -2.04, 10.84], [-7.95, -4.07, 12.04], [-5.96, -2.03, 13.15], [-5.96, -0.0, 14.33], [-7.95, -2.02, 15.46], [-5.95, -4.04, 16.67], [-5.93, -2.0, 17.82], [-7.98, -4.06, 18.94], [-6.01, -1.82, 20.15], [-9.94, -4.07, 7.36], [-7.95, 2.03, 8.44], [-5.96, -0.0, 9.64], [-5.96, 2.03, 10.84], [-7.95, -0.0, 12.04], [-5.96, 2.03, 13.15], [-9.94, -4.07, 14.33], [-7.95, 2.02, 15.47], [-5.92, 0.11, 16.69], [-5.94, 1.99, 18.23], [-7.96, -0.07, 18.78], [-5.81, 1.46, 20.69], [-1.99, -0.0, 7.36], [-3.97, -2.03, 8.44], [-9.94, -0.0, 9.64], [-1.99, -2.04, 10.84], [-3.98, -4.07, 12.04], [-1.99, -2.03, 13.15], [-1.99, -0.0, 14.33], [-3.99, -2.02, 15.46], [-2.05, -4.08, 16.64], [-2.0, -2.07, 17.88], [-3.98, -4.03, 19.07], [-1.69, -2.12, 20.16], [-5.96, -4.07, 7.36], [-7.95, -6.1, 8.44], [-1.99, -0.0, 9.64], [-5.96, -6.1, 10.84], [-3.98, -0.0, 12.04], [-5.96, -6.1, 13.15], [-5.96, -4.07, 14.33], [-7.94, -6.1, 15.47], [-1.99, -0.04, 16.66], [-5.96, -6.11, 17.77], [-3.92, -0.05, 18.98], [-5.97, -6.09, 20.06], [-9.94, -0.0, 7.36], [-3.97, -6.1, 8.44], [-9.94, -4.07, 9.64], [-9.94, -2.04, 10.84], [-0.0, -0.0, 12.04], [-9.94, -2.03, 13.15], [-9.94, -0.0, 14.33], [-3.98, -6.11, 15.45], [-9.93, -4.2, 16.67], [-9.97, -2.07, 17.78], [-11.91, -4.06, 18.85], [-10.0, -2.1, 20.11], [-6.91, -1.62, 32.96], [-6.15, 0.9, 32.45], [-4.13, -0.68, 32.31], [-9.0, -2.34, 31.43], [-8.17, 0.2, 31.01], [-5.65, 1.08, 29.88], [-10.13, -0.45, 29.5], [-8.2, -2.06, 28.9], [-7.6, 0.4, 28.25], [-5.44, -1.12, 27.91], [-9.57, -0.28, 26.77], [-7.39, -1.75, 26.32], [-6.78, 0.7, 25.71], [-4.9, -0.94, 25.11], [-9.35, -2.43, 24.74], [-6.86, -1.67, 23.6], [-5.94, 1.29, 23.02], [-9.46, -4.29, 22.17], [-8.04, -2.11, 21.2], [-8.08, 0.34, 21.87], [-8.24, 2.44, 32.96], [-11.45, -3.17, 32.45], [-9.43, -4.75, 32.31], [-2.38, -2.34, 31.43], [-1.54, 0.2, 31.01], [-10.95, -2.99, 29.88], [-3.51, -0.45, 29.5], [-1.57, -2.06, 28.9], [-0.98, 0.4, 28.25], [-6.77, 2.94, 27.91], [-2.97, -0.24, 26.74], [-8.73, 2.27, 26.41], [-4.12, -7.46, 25.86], [-10.13, -4.94, 25.04], [-2.72, -2.47, 24.84], [-8.21, 2.5, 23.73], [-11.4, -3.15, 23.4], [-2.97, -4.87, 22.37], [-2.35, -2.35, 22.24], [-1.42, 0.15, 21.77], [-5.59, -5.69, 32.96], [-4.83, -3.17, 32.45], [-2.8, -4.75, 32.31], [-3.7, 1.72, 31.43], [-6.84, -3.87, 31.01], [-4.33, -2.99, 29.88], [-8.81, -4.52, 29.5], [-6.87, -6.13, 28.9], [-6.28, -3.67, 28.25], [-4.12, -5.19, 27.91], [-8.26, -4.32, 26.74], [-6.1, -5.86, 26.38], [-5.47, -3.4, 25.79], [-3.53, -5.02, 25.12], [-4.09, 1.61, 24.72], [-5.58, -5.74, 23.74], [-4.63, -3.14, 23.37], [-4.29, -0.7, 22.4], [-3.72, 1.77, 21.55], [-6.35, -3.99, 21.68]], "relaxed_positions_A": [[-5.96, -0.0, 7.36], [-7.95, -2.03, 8.44], [-5.96, -4.07, 9.64], [-5.96, -2.04, 10.84], [-7.95, -4.07, 12.04], [-5.96, -2.03, 13.15], [-5.96, 0.0, 14.33], [-7.94, -2.04, 15.44], [-5.94, -4.05, 16.65], [-5.95, -2.0, 17.77], [-7.98, -4.07, 18.9], [-6.02, -1.8, 20.11], [-9.94, -4.07, 7.36], [-7.95, 2.03, 8.44], [-5.96, -0.0, 9.64], [-5.96, 2.03, 10.84], [-7.95, -0.0, 12.04], [-5.96, 2.03, 13.15], [-9.94, -4.07, 14.33], [-7.96, 2.03, 15.45], [-5.93, 0.14, 16.67], [-5.97, 2.01, 18.27], [-7.97, -0.07, 18.72], [-5.8, 1.58, 20.66], [-1.99, -0.0, 7.36], [-3.97, -2.03, 8.44], [-9.94, -0.0, 9.64], [-1.99, -2.04, 10.84], [-3.98, -4.07, 12.04], [-1.99, -2.03, 13.15], [-1.99, 0.0, 14.33], [-4.0, -2.03, 15.45], [-2.04, -4.07, 16.63], [-2.02, -2.06, 17.86], [-3.97, -4.06, 18.97], [-1.72, -2.12, 20.14], [-5.96, -4.07, 7.36], [-7.95, -6.1, 8.44], [-1.99, -0.0, 9.64], [-5.96, -6.1, 10.84], [-3.98, -0.0, 12.04], [-5.96, -6.1, 13.15], [-5.96, -4.07, 14.33], [-7.93, -6.1, 15.44], [-1.99, -0.05, 16.64], [-5.98, -6.12, 17.75], [-3.94, -0.05, 18.94], [-5.96, -6.1, 20.05], [-9.94, -0.0, 7.36], [-3.97, -6.1, 8.44], [-9.94, -4.07, 9.64], [-9.94, -2.04, 10.84], [-0.0, -0.0, 12.04], [-9.94, -2.03, 13.15], [-9.94, 0.0, 14.33], [-3.98, -6.13, 15.46], [-9.92, -4.23, 16.66], [-9.95, -2.1, 17.74], [-11.93, -4.05, 18.8], [-9.98, -2.06, 20.08], [-6.89, -1.62, 32.99], [-6.13, 0.9, 32.47], [-4.1, -0.68, 32.34], [-8.98, -2.34, 31.45], [-8.15, 0.2, 31.03], [-5.63, 1.08, 29.91], [-10.11, -0.45, 29.52], [-8.18, -2.06, 28.92], [-7.58, 0.4, 28.28], [-5.42, -1.12, 27.93], [-9.55, -0.27, 26.79], [-7.37, -1.75, 26.34], [-6.75, 0.72, 25.72], [-4.89, -0.95, 25.12], [-9.35, -2.42, 24.75], [-6.85, -1.66, 23.59], [-5.92, 1.34, 22.98], [-9.4, -4.26, 22.21], [-8.03, -2.11, 21.2], [-8.07, 0.36, 21.82], [-8.21, 2.44, 32.99], [-11.43, -3.17, 32.47], [-9.4, -4.74, 32.34], [-2.35, -2.34, 31.45], [-1.52, 0.2, 31.03], [-10.93, -2.99, 29.91], [-3.48, -0.45, 29.52], [-1.55, -2.06, 28.92], [-0.96, 0.4, 28.28], [-6.74, 2.94, 27.93], [-2.95, -0.24, 26.76], [-8.71, 2.26, 26.45], [-4.11, -7.47, 25.87], [-10.12, -4.94, 25.05], [-2.71, -2.47, 24.84], [-8.19, 2.49, 23.74], [-11.4, -3.15, 23.41], [-2.95, -4.87, 22.38], [-2.37, -2.35, 22.23], [-1.38, 0.14, 21.76], [-5.56, -5.69, 32.99], [-4.8, -3.17, 32.47], [-2.78, -4.74, 32.34], [-3.68, 1.72, 31.45], [-6.82, -3.87, 31.03], [-4.3, -2.99, 29.91], [-8.78, -4.52, 29.52], [-6.85, -6.12, 28.92], [-6.26, -3.67, 28.28], [-4.09, -5.19, 27.93], [-8.24, -4.32, 26.75], [-6.08, -5.86, 26.41], [-5.45, -3.41, 25.81], [-3.52, -5.02, 25.16], [-4.08, 1.61, 24.7], [-5.57, -5.72, 23.74], [-4.64, -3.13, 23.39], [-4.29, -0.66, 22.4], [-3.71, 1.8, 21.56], [-6.28, -3.97, 21.64]], "largest_force_eV_per_A": 0.016}, "run_times": ["structure search with the learned potential PET-MAD and D3 (120 atoms): 140 s on 16 vCPUs (AMD EPYC).", "r²SCAN+rVV10 relaxation of a slab in our DFT code, 3 runs (60 to 120 atoms): 31 to 235 s each on 16 vCPUs (AMD EPYC).", "r²SCAN+rVV10 single point of a slab in our DFT code, 3 runs (60 to 120 atoms): 39 to 272 s each on 16 vCPUs (AMD EPYC, Intel Xeon)."]}